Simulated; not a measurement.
{"formula": "Ca2Ge", "space_group": "Pnma", "property": "the band gap in the modified Becke–Johnson potential, a semilocal stand-in for a hybrid", "method": {"name": "the mBJ potential, starting from the crystal as relaxed in r²SCAN", "program": "VASP 6.6.1", "run_in": "mBJ", "in_general": "Tran and Blaha's potential (2009) is made for gaps. It is self-consistent on the ground state's structure and magnetic order, without spin–orbit coupling. In our tests against measured gaps, it erred by 0.2 eV without bias for 29 common s–p semiconductors, where r²SCAN was 0.55 too low. mBJ averaged 0.7 too low for wide-gap insulators, 0.4 for empty d shells and 1.3 for copper(I). Open d shells can be far off. VASP gives the potential and its levels, and our own scripts find the band edges.", "caveats": ["The authors of mBJ fitted its two parameters to the measured band gaps of 23 solids, and this crystal may have been among them.", "This is the usual orthorhombic Ca₂Ge. A hexagonal structure has also been reported, whose bonds are implausible."]}, "values": {"band_gap_in_mBJ_in_eV": 0.67, "excess_of_the_least_direct_gap_over_the_band_gap_in_mBJ_in_eV": 0}, "structure": {"cell": {"a": 7.654, "b": 4.832, "c": 9.015}, "sites": [["Ca", "4c", 0.0188, 0.25, 0.1768], ["Ca", "4c", 0.1531, 0.25, 0.5757], ["Ge", "4c", 0.2536, 0.25, 0.8966]], "relaxed_in": "r²SCAN", "starting_structure": "a calculated one from the Materials Project"}, "notes_on_the_results": {"notes": ["Band gap in mBJ, by VASP, on the structure that r²SCAN gave: 0.67 eV, direct, at Γ.", "The potential's strength c, which follows from the cell's mean of |∇ρ|/ρ, is 1.13. Becke and Johnson's own potential has c = 1.", "Band gap in r²SCAN itself, by our DFT code in the ground state: 0.60 eV, direct, at Γ."]}, "run_times": {"this_calculation": ["VASP, mBJ ground state and band-edge search (12 atoms, 60 k-points): 7.3 min on 16 vCPUs (AMD EPYC)."]}}